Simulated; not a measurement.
{"material": "amorphous Al₀.₇Be₀.₃O₁.₁₆N₀.₁₃ on GaN", "family": "amorphous insulators on GaN and silicon carbide", "design": {"channel": "GaN", "host": "Al", "guest": "Be", "share": 0.3, "nitrogen": 0.1}, "what": "one periodic stack of amorphous Al₀.₇Be₀.₃O₁.₁₆N₀.₁₃ and GaN(0001), with two interfaces", "formula": "Al42Be18Ga120H18N128O78", "method": "Quenched from the melt with the learned potential PET-MAD, and partly relaxed in r²SCAN with the channel's inner planes held. The barriers use this stack's line-up, HSE06 edges for the channel, and dielectric-dependent PBE0 edges for the vibrating glass. The channel is two mirrored halves, whose backs are capped with hydrogen and face each other across a gap.", "check_against_measurements": {"summary": "Barriers for holes were compared with 18 photoemission values from three groups, mostly of simple oxides on GaN. A change of insulator within one group's values was 0.63 eV off, against 1.03 eV for predicting no change, but among the metal oxides alone it was hardly better than predicting no change. Barriers for electrons failed the same check (1.6 eV off, no better than no change), and oxynitrides, the interface's own dipole and the other properties are unchecked.", "properties": {"barrier for holes": {"bar": "missed, with an error in a change of 0.63 eV, where 0.5 was allowed and predicting no change gives 1.03", "least_change_taken_as_resolved": "0.65 eV"}}, "failed": {"barrier for electrons": "an error in a change of 1.63 eV, against a bar of 0.50 and 1.60 for predicting no change"}}, "known_limit": "Against 12 measured cases on GaN and SiC, ten of this method's conduction edges were within about 0.8 eV, as often high as low. MgO's was about 3 eV too low, and that of an oxide of Al and Ti 1.5 eV too high. So a change in the barrier for electrons between insulators was no better than predicting none.", "caveats": ["By our own rule, a cell is partly crystallised if its cations' strongest Bragg peak is over half a perfect crystal's. Glassy ones have 0.15 to 0.4 of it, and some lie between.", "The hybrid's gaps of these glasses can miss those of real films by about 2 eV either way. Silica's is 9.9 eV against a measured 8.9 (Afanas'ev and Stesmans, 2000), and MgO's barriers on GaN are 2.3 eV for holes and 0.1 for electrons, against a measured 1.2 and 2.8 (Supardan and colleagues, 2019)."], "against_photoemission": "This very pair wasn't compared. In the check's Al₂O₃ on GaN, the insulator's conduction edge over the channel's valence edge is 0.13 eV above the median of 3 series of measurements (whose values span 0.8 eV), and the barrier for holes is within 0.1 eV of the median of 2 series of measurements (whose values span 0.8 eV). Nitrogen moves the valence edge, and this design may miss by another amount.", "quench_ps": 13.8, "partly_crystallised": false, "strongest_bragg_peak_of_the_cations": 0.213, "barriers_ev": {"electrons": 3.202, "holes": 0.099}, "r2scan_gap_at_one_k_point_ev": 0.471, "largest_force_left_ev_angstrom": 0.037, "structure_from_learned_potential": {"lattice_angstrom": [[9.567, 5.524, 0.0], [-9.567, 5.524, 0.0], [0.0, 0.0, 45.031]], "sites_fractional": [["Ga", 0.9999, 0.5001, 0.6218], ["Ga", 0.1625, 0.8288, 0.6212], ["Ga", 0.9984, 0.998, 0.6188], ["Ga", 0.172, 0.3401, 0.6262], ["Ga", 0.3323, 0.6653, 0.6212], ["Ga", 0.3302, 0.1581, 0.6247], ["Ga", 0.5058, 0.4913, 0.626], ["Ga", 0.6704, 0.8335, 0.6223], ["Ga", 0.5053, 0.9982, 0.6216], ["Ga", 0.6658, 0.3264, 0.6211], ["Ga", 0.8285, 0.6665, 0.6213], ["Ga", 0.8377, 0.1646, 0.6206], ["N", 0.1647, 0.6647, 0.6072], ["N", 0.3343, 0.9945, 0.6093], ["N", 0.1691, 0.171, 0.6101], ["N", 0.3407, 0.4994, 0.6107], ["N", 0.5019, 0.8302, 0.6085], ["N", 0.4959, 0.3234, 0.6092], ["N", 0.6612, 0.6619, 0.6089], ["N", 0.8333, 0.9986, 0.6067], ["N", 0.6703, 0.1631, 0.6073], ["N", 0.831, 0.4975, 0.6089], ["N", 0.9973, 0.8302, 0.6068], ["N", 0.0043, 0.3348, 0.6096], ["Ga", 0.1664, 0.6667, 0.5644], ["Ga", 0.3336, 0.9998, 0.5654], ["Ga", 0.1682, 0.1688, 0.5659], ["Ga", 0.3348, 0.4993, 0.5663], ["Ga", 0.5004, 0.8329, 0.5651], ["Ga", 0.4988, 0.3322, 0.5657], ["Ga", 0.6651, 0.6655, 0.5654], ["Ga", 0.8328, 0.9995, 0.564], ["Ga", 0.667, 0.1661, 0.5644], ["Ga", 0.8332, 0.4997, 0.5651], ["Ga", 0.9996, 0.8325, 0.5641], ["Ga", 0.0015, 0.3338, 0.5655], ["N", 0.0, 0.5, 0.5512], ["N", 0.1667, 0.8333, 0.5512], ["N", 0.0, 0.0, 0.5512], ["N", 0.1667, 0.3333, 0.5512], ["N", 0.3333, 0.6667, 0.5512], ["N", 0.3333, 0.1667, 0.5512], ["N", 0.5, 0.5, 0.5512], ["N", 0.6667, 0.8333, 0.5512], ["N", 0.5, 0.0, 0.5512], ["N", 0.6667, 0.3333, 0.5512], ["N", 0.8333, 0.6667, 0.5512], ["N", 0.8333, 0.1667, 0.5512], ["Ga", 0.0, 0.5, 0.5077], ["Ga", 0.1667, 0.8333, 0.5077], ["Ga", 0.0, 0.0, 0.5077], ["Ga", 0.1667, 0.3333, 0.5077], ["Ga", 0.3333, 0.6667, 0.5077], ["Ga", 0.3333, 0.1667, 0.5077], ["Ga", 0.5, 0.5, 0.5077], ["Ga", 0.6667, 0.8333, 0.5077], ["Ga", 0.5, 0.0, 0.5077], ["Ga", 0.6667, 0.3333, 0.5077], ["Ga", 0.8333, 0.6667, 0.5077], ["Ga", 0.8333, 0.1667, 0.5077], ["N", 0.1667, 0.6667, 0.4935], ["N", 0.3333, 1.0, 0.4935], ["N", 0.1667, 0.1667, 0.4935], ["N", 0.3333, 0.5, 0.4935], ["N", 0.5, 0.8333, 0.4935], ["N", 0.5, 0.3333, 0.4935], ["N", 0.6667, 0.6667, 0.4935], ["N", 0.8333, 1.0, 0.4935], ["N", 0.6667, 0.1667, 0.4935], ["N", 0.8333, 0.5, 0.4935], ["N", 0.0, 0.8333, 0.4935], ["N", 1.0, 0.3333, 0.4935], ["Ga", 0.1667, 0.6667, 0.45], ["Ga", 0.3333, 1.0, 0.45], ["Ga", 0.1667, 0.1667, 0.45], ["Ga", 0.3333, 0.5, 0.45], ["Ga", 0.5, 0.8333, 0.45], ["Ga", 0.5, 0.3333, 0.45], ["Ga", 0.6667, 0.6667, 0.45], ["Ga", 0.8333, 1.0, 0.45], ["Ga", 0.6667, 0.1667, 0.45], ["Ga", 0.8333, 0.5, 0.45], ["Ga", 0.0, 0.8333, 0.45], ["Ga", 1.0, 0.3333, 0.45], ["N", 0.0, 0.5, 0.4358], ["N", 0.1667, 0.8333, 0.4358], ["N", 0.0, 0.0, 0.4358], ["N", 0.1667, 0.3333, 0.4358], ["N", 0.3333, 0.6667, 0.4358], ["N", 0.3333, 0.1667, 0.4358], ["N", 0.5, 0.5, 0.4358], ["N", 0.6667, 0.8333, 0.4358], ["N", 0.5, 0.0, 0.4358], ["N", 0.6667, 0.3333, 0.4358], ["N", 0.8333, 0.6667, 0.4358], ["N", 0.8333, 0.1667, 0.4358], ["Ga", 0.0, 0.5, 0.3924], ["Ga", 0.1667, 0.8333, 0.3924], ["Ga", 0.0, 0.0, 0.3924], ["Ga", 0.1667, 0.3333, 0.3924], ["Ga", 0.3333, 0.6667, 0.3924], ["Ga", 0.3333, 0.1667, 0.3924], ["Ga", 0.5, 0.5, 0.3924], ["Ga", 0.6667, 0.8333, 0.3924], ["Ga", 0.5, 0.0, 0.3924], ["Ga", 0.6667, 0.3333, 0.3924], ["Ga", 0.8333, 0.6667, 0.3924], ["Ga", 0.8333, 0.1667, 0.3924], ["N", 0.1667, 0.6667, 0.3782], ["N", 0.3333, 1.0, 0.3782], ["N", 0.1667, 0.1667, 0.3782], ["N", 0.3333, 0.5, 0.3782], ["N", 0.5, 0.8333, 0.3782], ["N", 0.5, 0.3333, 0.3782], ["N", 0.6667, 0.6667, 0.3782], ["N", 0.8333, 1.0, 0.3782], ["N", 0.6667, 0.1667, 0.3782], ["N", 0.8333, 0.5, 0.3782], ["N", 0.0, 0.8333, 0.3782], ["N", 1.0, 0.3333, 0.3782], ["H", 0.3333, 1.0, 0.3555], ["H", 0.1667, 0.1667, 0.3555], ["H", 0.3333, 0.5, 0.3555], ["H", 0.5, 0.8333, 0.3555], ["H", 0.6667, 0.6667, 0.3555], ["H", 0.6667, 0.1667, 0.3555], ["H", 0.8333, 0.5, 0.3555], ["H", 0.0, 0.8333, 0.3555], ["H", 1.0, 0.3333, 0.3555], ["Ga", 0.0093, 0.5037, 0.9988], ["Ga", 0.1606, 0.8349, 0.0009], ["Ga", 0.0025, 0.0027, 0.0025], ["Ga", 0.1672, 0.3274, 0.0034], ["Ga", 0.3379, 0.6684, 0.0005], ["Ga", 0.3336, 0.1697, 0.9994], ["Ga", 0.4957, 0.4967, 0.9994], ["Ga", 0.6683, 0.8324, 0.9975], ["Ga", 0.4865, 0.9892, 0.9967], ["Ga", 0.6646, 0.3392, 0.9969], ["Ga", 0.8308, 0.6626, 0.003], ["Ga", 0.83, 0.1651, 0.0066], ["N", 0.1706, 0.6715, 0.0137], ["N", 0.331, 0.9996, 0.0142], ["N", 0.1682, 0.1645, 0.017], ["N", 0.3311, 0.4999, 0.0147], ["N", 0.5042, 0.8368, 0.0136], ["N", 0.5012, 0.3349, 0.0145], ["N", 0.6623, 0.6639, 0.0139], ["N", 0.8323, 0.9998, 0.0146], ["N", 0.659, 0.164, 0.0098], ["N", 0.8374, 0.495, 0.0134], ["N", 0.9955, 0.8319, 0.0161], ["N", 0.9981, 0.3328, 0.0145], ["Ga", 0.1676, 0.6679, 0.0575], ["Ga", 0.3331, 0.0003, 0.0573], ["Ga", 0.1677, 0.166, 0.059], ["Ga", 0.3342, 0.5008, 0.058], ["Ga", 0.5012, 0.8346, 0.057], ["Ga", 0.4997, 0.3336, 0.0574], ["Ga", 0.6653, 0.6662, 0.0574], ["Ga", 0.8329, 0.9979, 0.0584], ["Ga", 0.6629, 0.1663, 0.0572], ["Ga", 0.8338, 0.4985, 0.0572], ["Ga", 0.0001, 0.8332, 0.0587], ["Ga", 0.0011, 0.3349, 0.0586], ["N", 0.0, 0.5, 0.0719], ["N", 0.1667, 0.8333, 0.0719], ["N", 0.0, 0.0, 0.0719], ["N", 0.1667, 0.3333, 0.0719], ["N", 0.3333, 0.6667, 0.0719], ["N", 0.3333, 0.1667, 0.0719], ["N", 0.5, 0.5, 0.0719], ["N", 0.6667, 0.8333, 0.0719], ["N", 0.5, 0.0, 0.0719], ["N", 0.6667, 0.3333, 0.0719], ["N", 0.8333, 0.6667, 0.0719], ["N", 0.8333, 0.1667, 0.0719], ["Ga", 0.0, 0.5, 0.1153], ["Ga", 0.1667, 0.8333, 0.1153], ["Ga", 0.0, 0.0, 0.1153], ["Ga", 0.1667, 0.3333, 0.1153], ["Ga", 0.3333, 0.6667, 0.1153], ["Ga", 0.3333, 0.1667, 0.1153], ["Ga", 0.5, 0.5, 0.1153], ["Ga", 0.6667, 0.8333, 0.1153], ["Ga", 0.5, 0.0, 0.1153], ["Ga", 0.6667, 0.3333, 0.1153], ["Ga", 0.8333, 0.6667, 0.1153], ["Ga", 0.8333, 0.1667, 0.1153], ["N", 0.1667, 0.6667, 0.1296], ["N", 0.3333, 1.0, 0.1296], ["N", 0.1667, 0.1667, 0.1296], ["N", 0.3333, 0.5, 0.1296], ["N", 0.5, 0.8333, 0.1296], ["N", 0.5, 0.3333, 0.1296], ["N", 0.6667, 0.6667, 0.1296], ["N", 0.8333, 1.0, 0.1296], ["N", 0.6667, 0.1667, 0.1296], ["N", 0.8333, 0.5, 0.1296], ["N", 0.0, 0.8333, 0.1296], ["N", 1.0, 0.3333, 0.1296], ["Ga", 0.1667, 0.6667, 0.173], ["Ga", 0.3333, 1.0, 0.173], ["Ga", 0.1667, 0.1667, 0.173], ["Ga", 0.3333, 0.5, 0.173], ["Ga", 0.5, 0.8333, 0.173], ["Ga", 0.5, 0.3333, 0.173], ["Ga", 0.6667, 0.6667, 0.173], ["Ga", 0.8333, 1.0, 0.173], ["Ga", 0.6667, 0.1667, 0.173], ["Ga", 0.8333, 0.5, 0.173], ["Ga", 0.0, 0.8333, 0.173], ["Ga", 1.0, 0.3333, 0.173], ["N", 0.0, 0.5, 0.1872], ["N", 0.1667, 0.8333, 0.1872], ["N", 0.0, 0.0, 0.1872], ["N", 0.1667, 0.3333, 0.1872], ["N", 0.3333, 0.6667, 0.1872], ["N", 0.3333, 0.1667, 0.1872], ["N", 0.5, 0.5, 0.1872], ["N", 0.6667, 0.8333, 0.1872], ["N", 0.5, 0.0, 0.1872], ["N", 0.6667, 0.3333, 0.1872], ["N", 0.8333, 0.6667, 0.1872], ["N", 0.8333, 0.1667, 0.1872], ["Ga", 0.0, 0.5, 0.2307], ["Ga", 0.1667, 0.8333, 0.2307], ["Ga", 0.0, 0.0, 0.2307], ["Ga", 0.1667, 0.3333, 0.2307], ["Ga", 0.3333, 0.6667, 0.2307], ["Ga", 0.3333, 0.1667, 0.2307], ["Ga", 0.5, 0.5, 0.2307], ["Ga", 0.6667, 0.8333, 0.2307], ["Ga", 0.5, 0.0, 0.2307], ["Ga", 0.6667, 0.3333, 0.2307], ["Ga", 0.8333, 0.6667, 0.2307], ["Ga", 0.8333, 0.1667, 0.2307], ["N", 0.1667, 0.6667, 0.2449], ["N", 0.3333, 1.0, 0.2449], ["N", 0.1667, 0.1667, 0.2449], ["N", 0.3333, 0.5, 0.2449], ["N", 0.5, 0.8333, 0.2449], ["N", 0.5, 0.3333, 0.2449], ["N", 0.6667, 0.6667, 0.2449], ["N", 0.8333, 1.0, 0.2449], ["N", 0.6667, 0.1667, 0.2449], ["N", 0.8333, 0.5, 0.2449], ["N", 0.0, 0.8333, 0.2449], ["N", 1.0, 0.3333, 0.2449], ["H", 0.3333, 1.0, 0.2676], ["H", 0.1667, 0.1667, 0.2676], ["H", 0.3333, 0.5, 0.2676], ["H", 0.5, 0.8333, 0.2676], ["H", 0.6667, 0.6667, 0.2676], ["H", 0.6667, 0.1667, 0.2676], ["H", 0.8333, 0.5, 0.2676], ["H", 0.0, 0.8333, 0.2676], ["H", 1.0, 0.3333, 0.2676], ["O", 0.6773, 0.8158, 0.8527], ["O", 0.2671, 0.4916, 0.9165], ["Be", 0.8602, 0.3456, 0.9156], ["Al", 0.686, 0.1504, 0.6779], ["O", 0.528, 0.8339, 0.815], ["Al", 0.1564, 0.3042, 0.7025], ["O", 0.399, 0.2741, 0.9034], ["Al", 0.1199, 0.072, 0.8349], ["O", 0.1687, 0.9593, 0.8186], ["O", 0.7349, 0.2033, 0.7154], ["Al", 0.4277, 0.2916, 0.8624], ["O", 0.5798, 0.0047, 0.7574], ["Al", 0.9484, 0.1755, 0.7986], ["Be", 0.9898, 0.0901, 0.7406], ["O", 0.8139, 0.4817, 0.804], ["O", 0.1845, 0.3922, 0.6667], ["O", 0.9684, 0.2927, 0.9214], ["Al", 0.7312, 0.9846, 0.7519], ["O", 0.4208, 0.6243, 0.752], ["O", 0.0745, 0.6806, 0.8052], ["O", 0.1646, 0.8496, 0.7587], ["O", 0.7633, 0.957, 0.7132], ["O", 0.0798, 0.5178, 0.9598], ["O", 0.9987, 0.678, 0.7134], ["Al", 0.9767, 0.8415, 0.9462], ["Al", 0.9293, 0.8046, 0.8753], ["Al", 0.7778, 0.5435, 0.9337], ["Al", 0.5139, 0.8394, 0.855], ["Al", 0.8453, 0.5541, 0.7333], ["Al", 0.8722, 0.8184, 0.7697], ["O", 0.2311, 0.6674, 0.7144], ["Be", 0.0739, 0.6103, 0.9316], ["Be", 0.3737, 0.6864, 0.728], ["Be", 0.3436, 0.0696, 0.7009], ["O", 0.7893, 0.6472, 0.7541], ["Be", 0.1902, 0.7675, 0.7827], ["O", 0.3274, 0.7692, 0.7802], ["Al", 0.7888, 0.6115, 0.8205], ["Al", 0.9874, 0.4971, 0.7939], ["Be", 0.7036, 0.0812, 0.8946], ["N", 0.4779, 0.2069, 0.7141], ["N", 0.8711, 0.7943, 0.9131], ["N", 0.2314, 0.7221, 0.9145], ["N", 0.5847, 0.2577, 0.7717], ["O", 0.0836, 0.5073, 0.8676], ["Be", 0.5702, 0.5593, 0.8908], ["Be", 0.3429, 0.7862, 0.9423], ["O", 0.4381, 0.3033, 0.8194], ["O", 0.3901, 0.9057, 0.8644], ["O", 0.0127, 0.5327, 0.6633], ["Al", 0.8121, 0.0001, 0.8542], ["Al", 0.4865, 0.3416, 0.9371], ["O", 0.9916, 0.9936, 0.66], ["Al", 0.5764, 0.3399, 0.6869], ["Al", 0.9722, 0.6609, 0.6754], ["Al", 0.2403, 0.8549, 0.8868], ["O", 0.0229, 0.1299, 0.7061], ["O", 0.6548, 0.3797, 0.9573], ["O", 0.9432, 0.3295, 0.813], ["O", 0.3794, 0.6861, 0.9598], ["Al", 0.129, 0.9854, 0.6771], ["O", 0.3031, 0.6843, 0.6608], ["Al", 0.4026, 0.8382, 0.6824], ["Al", 0.4275, 0.1682, 0.796], ["O", 0.6285, 0.4901, 0.9118], ["Al", 0.4049, 0.2846, 0.7428], ["O", 0.056, 0.3896, 0.7117], ["O", 0.7183, 0.2194, 0.9049], ["O", 0.8246, 0.6623, 0.6625], ["O", 0.4882, 0.7836, 0.706], ["Be", 0.0587, 0.8125, 0.8134], ["Al", 0.9703, 0.1498, 0.9028], ["Al", 0.154, 0.5342, 0.6847], ["O", 0.3811, 0.6595, 0.8633], ["O", 0.1138, 0.8237, 0.662], ["O", 0.8248, 0.3858, 0.862], ["O", 0.4769, 0.4806, 0.8632], ["O", 0.9609, 0.9632, 0.8581], ["N", 0.3281, 0.1735, 0.9579], ["Al", 0.1216, 0.4004, 0.9407], ["O", 0.501, 0.4507, 0.7633], ["Al", 0.4322, 0.5922, 0.9365], ["Al", 0.9536, 0.3437, 0.8518], ["N", 0.9014, 0.1558, 0.7577], ["Be", 0.7299, 0.3737, 0.7805], ["Al", 0.1823, 0.808, 0.7222], ["O", 0.5624, 0.6835, 0.9094], ["Al", 0.4781, 0.4604, 0.8023], ["O", 0.096, 0.1815, 0.8115], ["N", 0.9168, 0.5202, 0.9165], ["O", 0.714, 0.8594, 0.662], ["Al", 0.4789, 0.9232, 0.7908], ["Al", 0.9107, 0.3029, 0.7359], ["Al", 0.6795, 0.8153, 0.8111], ["O", 0.0088, 0.974, 0.7551], ["O", 0.2465, 0.1631, 0.8621], ["O", 0.7289, 0.4778, 0.7036], ["O", 0.249, 0.9954, 0.907], ["O", 0.8088, 0.0143, 0.8143], ["O", 0.1385, 0.8498, 0.9593], ["O", 0.0678, 0.7607, 0.8726], ["O", 0.1288, 0.5021, 0.7752], ["O", 0.4669, 0.4799, 0.9581], ["Al", 0.7298, 0.8305, 0.9216], ["Al", 0.2416, 0.5958, 0.8886], ["O", 0.6539, 0.2764, 0.661], ["Al", 0.3053, 0.594, 0.7828], ["O", 0.1201, 0.1512, 0.9145], ["O", 0.0207, 0.0073, 0.9621], ["O", 0.6468, 0.0242, 0.8632], ["O", 0.2978, 0.3228, 0.7206], ["Al", 0.9415, 0.5651, 0.8757], ["O", 0.8703, 0.4275, 0.7545], ["Be", 0.4864, 0.057, 0.8494], ["Be", 0.1653, 0.9962, 0.7531], ["O", 0.5362, 0.2087, 0.8618], ["O", 0.6373, 0.6502, 0.7097], ["O", 0.3453, 0.9272, 0.7037], ["O", 0.7898, 0.0045, 0.9051], ["O", 0.8329, 0.1485, 0.6625], ["O", 0.8269, 0.6301, 0.8586], ["O", 0.2969, 0.113, 0.6648], ["O", 0.1522, 0.2932, 0.9636], ["Al", 0.2957, 0.0036, 0.9444], ["O", 0.5534, 0.4644, 0.6647], ["O", 0.4607, 0.0428, 0.8133], ["O", 0.5366, 0.9914, 0.6629], ["Be", 0.1591, 0.1589, 0.949], ["O", 0.9367, 0.1873, 0.8659], ["O", 0.3644, 0.5244, 0.8123], ["O", 0.6366, 0.616, 0.8108], ["Al", 0.6432, 0.7977, 0.6968], ["Al", 0.6, 0.6331, 0.7503], ["Be", 0.6818, 0.2737, 0.8756], ["Be", 0.6888, 0.5814, 0.6851], ["Be", 0.2457, 0.144, 0.897], ["O", 0.9056, 0.7815, 0.8062], ["O", 0.412, 0.9406, 0.9564], ["O", 0.6883, 0.8423, 0.9582], ["O", 0.1745, 0.9843, 0.7137], ["Al", 0.8763, 0.0301, 0.6814], ["N", 0.7038, 0.8196, 0.7688], ["Al", 0.5849, 0.1615, 0.7401], ["O", 0.3027, 0.1339, 0.766], ["O", 0.8571, 0.6725, 0.963], ["Be", 0.4059, 0.5521, 0.8465]]}, "structure_after_r2scan": {"lattice_angstrom": [[9.567, 5.524, 0.0], [-9.567, 5.524, 0.0], [0.0, 0.0, 45.031]], "sites_fractional": [["Ga", 0.0004, 0.5024, 0.6224], ["Ga", 0.1637, 0.831, 0.6218], ["Ga", 0.9989, 0.9997, 0.6193], ["Ga", 0.1723, 0.3422, 0.6262], ["Ga", 0.3334, 0.6676, 0.6218], ["Ga", 0.3313, 0.1607, 0.6247], ["Ga", 0.5072, 0.4936, 0.6262], ["Ga", 0.6713, 0.8353, 0.6229], ["Ga", 0.506, 0.9998, 0.6222], ["Ga", 0.6665, 0.3281, 0.6216], ["Ga", 0.8295, 0.6689, 0.6218], ["Ga", 0.8378, 0.1663, 0.621], ["N", 0.1654, 0.6665, 0.6074], ["N", 0.3352, 0.9962, 0.6094], ["N", 0.1695, 0.1728, 0.6099], ["N", 0.3416, 0.5017, 0.6107], ["N", 0.503, 0.8323, 0.6087], ["N", 0.4974, 0.3258, 0.6092], ["N", 0.6626, 0.6642, 0.6089], ["N", 0.8341, 0.0005, 0.6068], ["N", 0.6706, 0.1646, 0.6074], ["N", 0.8316, 0.4994, 0.6091], ["N", 0.9985, 0.8324, 0.607], ["N", 0.0043, 0.337, 0.6096], ["Ga", 0.1665, 0.6669, 0.5648], ["Ga", 0.3337, 0.9998, 0.5657], ["Ga", 0.1682, 0.1691, 0.5661], ["Ga", 0.3351, 0.4998, 0.5666], ["Ga", 0.5006, 0.8332, 0.5654], ["Ga", 0.499, 0.3324, 0.5659], ["Ga", 0.6653, 0.6659, 0.5657], ["Ga", 0.8329, 0.9998, 0.5644], ["Ga", 0.667, 0.1662, 0.5647], ["Ga", 0.8333, 0.5, 0.5655], ["Ga", 0.9997, 0.8328, 0.5645], ["Ga", 0.0015, 0.3342, 0.5658], ["N", 0.0, 0.5, 0.5512], ["N", 0.1667, 0.8333, 0.5512], ["N", 0.0, 0.0, 0.5512], ["N", 0.1667, 0.3333, 0.5512], ["N", 0.3333, 0.6667, 0.5512], ["N", 0.3333, 0.1667, 0.5512], ["N", 0.5, 0.5, 0.5512], ["N", 0.6667, 0.8333, 0.5512], ["N", 0.5, 0.0, 0.5512], ["N", 0.6667, 0.3333, 0.5512], ["N", 0.8333, 0.6667, 0.5512], ["N", 0.8333, 0.1667, 0.5512], ["Ga", 0.0, 0.5, 0.5077], ["Ga", 0.1667, 0.8333, 0.5077], ["Ga", 0.0, 0.0, 0.5077], ["Ga", 0.1667, 0.3333, 0.5077], ["Ga", 0.3333, 0.6667, 0.5077], ["Ga", 0.3333, 0.1667, 0.5077], ["Ga", 0.5, 0.5, 0.5077], ["Ga", 0.6667, 0.8333, 0.5077], ["Ga", 0.5, 0.0, 0.5077], ["Ga", 0.6667, 0.3333, 0.5077], ["Ga", 0.8333, 0.6667, 0.5077], ["Ga", 0.8333, 0.1667, 0.5077], ["N", 0.1667, 0.6667, 0.4935], ["N", 0.3333, 1.0, 0.4935], ["N", 0.1667, 0.1667, 0.4935], ["N", 0.3333, 0.5, 0.4935], ["N", 0.5, 0.8333, 0.4935], ["N", 0.5, 0.3333, 0.4935], ["N", 0.6667, 0.6667, 0.4935], ["N", 0.8333, 1.0, 0.4935], ["N", 0.6667, 0.1667, 0.4935], ["N", 0.8333, 0.5, 0.4935], ["N", 0.0, 0.8333, 0.4935], ["N", 1.0, 0.3333, 0.4935], ["Ga", 0.1667, 0.6667, 0.45], ["Ga", 0.3333, 1.0, 0.45], ["Ga", 0.1667, 0.1667, 0.45], ["Ga", 0.3333, 0.5, 0.45], ["Ga", 0.5, 0.8333, 0.45], ["Ga", 0.5, 0.3333, 0.45], ["Ga", 0.6667, 0.6667, 0.45], ["Ga", 0.8333, 1.0, 0.45], ["Ga", 0.6667, 0.1667, 0.45], ["Ga", 0.8333, 0.5, 0.45], ["Ga", 0.0, 0.8333, 0.45], ["Ga", 1.0, 0.3333, 0.45], ["N", 0.0, 0.5, 0.4358], ["N", 0.1667, 0.8333, 0.4358], ["N", 0.0, 0.0, 0.4358], ["N", 0.1667, 0.3333, 0.4358], ["N", 0.3333, 0.6667, 0.4358], ["N", 0.3333, 0.1667, 0.4358], ["N", 0.5, 0.5, 0.4358], ["N", 0.6667, 0.8333, 0.4358], ["N", 0.5, 0.0, 0.4358], ["N", 0.6667, 0.3333, 0.4358], ["N", 0.8333, 0.6667, 0.4358], ["N", 0.8333, 0.1667, 0.4358], ["Ga", 0.0, 0.5, 0.3924], ["Ga", 0.1667, 0.8333, 0.3924], ["Ga", 0.0, 0.0, 0.3924], ["Ga", 0.1667, 0.3333, 0.3924], ["Ga", 0.3333, 0.6667, 0.3924], ["Ga", 0.3333, 0.1667, 0.3924], ["Ga", 0.5, 0.5, 0.3924], ["Ga", 0.6667, 0.8333, 0.3924], ["Ga", 0.5, 0.0, 0.3924], ["Ga", 0.6667, 0.3333, 0.3924], ["Ga", 0.8333, 0.6667, 0.3924], ["Ga", 0.8333, 0.1667, 0.3924], ["N", 0.1667, 0.6667, 0.3782], ["N", 0.3333, 1.0, 0.3782], ["N", 0.1667, 0.1667, 0.3782], ["N", 0.3333, 0.5, 0.3782], ["N", 0.5, 0.8333, 0.3782], ["N", 0.5, 0.3333, 0.3782], ["N", 0.6667, 0.6667, 0.3782], ["N", 0.8333, 1.0, 0.3782], ["N", 0.6667, 0.1667, 0.3782], ["N", 0.8333, 0.5, 0.3782], ["N", 0.0, 0.8333, 0.3782], ["N", 1.0, 0.3333, 0.3782], ["H", 0.3333, 1.0, 0.3555], ["H", 0.1667, 0.1667, 0.3555], ["H", 0.3333, 0.5, 0.3555], ["H", 0.5, 0.8333, 0.3555], ["H", 0.6667, 0.6667, 0.3555], ["H", 0.6667, 0.1667, 0.3555], ["H", 0.8333, 0.5, 0.3555], ["H", 0.0, 0.8333, 0.3555], ["H", 1.0, 0.3333, 0.3555], ["Ga", 0.0087, 0.5052, 0.9985], ["Ga", 0.1607, 0.8366, 0.0007], ["Ga", 0.0021, 0.0037, 0.0024], ["Ga", 0.1669, 0.329, 0.0032], ["Ga", 0.3372, 0.6693, 0.0003], ["Ga", 0.3337, 0.1711, 0.9992], ["Ga", 0.4955, 0.4976, 0.9991], ["Ga", 0.6677, 0.8324, 0.9983], ["Ga", 0.4863, 0.9901, 0.9965], ["Ga", 0.6641, 0.3418, 0.9963], ["Ga", 0.8311, 0.6637, 0.003], ["Ga", 0.8299, 0.1664, 0.0061], ["N", 0.1705, 0.6728, 0.0138], ["N", 0.3313, 0.0007, 0.0143], ["N", 0.1678, 0.166, 0.0168], ["N", 0.3313, 0.5013, 0.0147], ["N", 0.5036, 0.8376, 0.0138], ["N", 0.5007, 0.3362, 0.0146], ["N", 0.6623, 0.6637, 0.0142], ["N", 0.8322, 0.0011, 0.0148], ["N", 0.6588, 0.1654, 0.0099], ["N", 0.8373, 0.496, 0.0136], ["N", 0.9961, 0.8336, 0.0163], ["N", 0.9982, 0.3343, 0.0144], ["Ga", 0.1675, 0.6681, 0.0572], ["Ga", 0.333, 0.0004, 0.0571], ["Ga", 0.1677, 0.1662, 0.0587], ["Ga", 0.3343, 0.5009, 0.0577], ["Ga", 0.5009, 0.8347, 0.0569], ["Ga", 0.4997, 0.3339, 0.0571], ["Ga", 0.6652, 0.6659, 0.0573], ["Ga", 0.833, 0.9983, 0.0582], ["Ga", 0.6625, 0.1664, 0.0567], ["Ga", 0.8338, 0.4985, 0.057], ["Ga", 0.0001, 0.8334, 0.0585], ["Ga", 0.001, 0.3351, 0.0583], ["N", 0.0, 0.5, 0.0719], ["N", 0.1667, 0.8333, 0.0719], ["N", 0.0, 0.0, 0.0719], ["N", 0.1667, 0.3333, 0.0719], ["N", 0.3333, 0.6667, 0.0719], ["N", 0.3333, 0.1667, 0.0719], ["N", 0.5, 0.5, 0.0719], ["N", 0.6667, 0.8333, 0.0719], ["N", 0.5, 0.0, 0.0719], ["N", 0.6667, 0.3333, 0.0719], ["N", 0.8333, 0.6667, 0.0719], ["N", 0.8333, 0.1667, 0.0719], ["Ga", 0.0, 0.5, 0.1153], ["Ga", 0.1667, 0.8333, 0.1153], ["Ga", 0.0, 0.0, 0.1153], ["Ga", 0.1667, 0.3333, 0.1153], ["Ga", 0.3333, 0.6667, 0.1153], ["Ga", 0.3333, 0.1667, 0.1153], ["Ga", 0.5, 0.5, 0.1153], ["Ga", 0.6667, 0.8333, 0.1153], ["Ga", 0.5, 0.0, 0.1153], ["Ga", 0.6667, 0.3333, 0.1153], ["Ga", 0.8333, 0.6667, 0.1153], ["Ga", 0.8333, 0.1667, 0.1153], ["N", 0.1667, 0.6667, 0.1296], ["N", 0.3333, 1.0, 0.1296], ["N", 0.1667, 0.1667, 0.1296], ["N", 0.3333, 0.5, 0.1296], ["N", 0.5, 0.8333, 0.1296], ["N", 0.5, 0.3333, 0.1296], ["N", 0.6667, 0.6667, 0.1296], ["N", 0.8333, 1.0, 0.1296], ["N", 0.6667, 0.1667, 0.1296], ["N", 0.8333, 0.5, 0.1296], ["N", 0.0, 0.8333, 0.1296], ["N", 1.0, 0.3333, 0.1296], ["Ga", 0.1667, 0.6667, 0.173], ["Ga", 0.3333, 1.0, 0.173], ["Ga", 0.1667, 0.1667, 0.173], ["Ga", 0.3333, 0.5, 0.173], ["Ga", 0.5, 0.8333, 0.173], ["Ga", 0.5, 0.3333, 0.173], ["Ga", 0.6667, 0.6667, 0.173], ["Ga", 0.8333, 1.0, 0.173], ["Ga", 0.6667, 0.1667, 0.173], ["Ga", 0.8333, 0.5, 0.173], ["Ga", 0.0, 0.8333, 0.173], ["Ga", 1.0, 0.3333, 0.173], ["N", 0.0, 0.5, 0.1872], ["N", 0.1667, 0.8333, 0.1872], ["N", 0.0, 0.0, 0.1872], ["N", 0.1667, 0.3333, 0.1872], ["N", 0.3333, 0.6667, 0.1872], ["N", 0.3333, 0.1667, 0.1872], ["N", 0.5, 0.5, 0.1872], ["N", 0.6667, 0.8333, 0.1872], ["N", 0.5, 0.0, 0.1872], ["N", 0.6667, 0.3333, 0.1872], ["N", 0.8333, 0.6667, 0.1872], ["N", 0.8333, 0.1667, 0.1872], ["Ga", 0.0, 0.5, 0.2307], ["Ga", 0.1667, 0.8333, 0.2307], ["Ga", 0.0, 0.0, 0.2307], ["Ga", 0.1667, 0.3333, 0.2307], ["Ga", 0.3333, 0.6667, 0.2307], ["Ga", 0.3333, 0.1667, 0.2307], ["Ga", 0.5, 0.5, 0.2307], ["Ga", 0.6667, 0.8333, 0.2307], ["Ga", 0.5, 0.0, 0.2307], ["Ga", 0.6667, 0.3333, 0.2307], ["Ga", 0.8333, 0.6667, 0.2307], ["Ga", 0.8333, 0.1667, 0.2307], ["N", 0.1667, 0.6667, 0.2449], ["N", 0.3333, 1.0, 0.2449], ["N", 0.1667, 0.1667, 0.2449], ["N", 0.3333, 0.5, 0.2449], ["N", 0.5, 0.8333, 0.2449], ["N", 0.5, 0.3333, 0.2449], ["N", 0.6667, 0.6667, 0.2449], ["N", 0.8333, 1.0, 0.2449], ["N", 0.6667, 0.1667, 0.2449], ["N", 0.8333, 0.5, 0.2449], ["N", 0.0, 0.8333, 0.2449], ["N", 1.0, 0.3333, 0.2449], ["H", 0.3333, 1.0, 0.2676], ["H", 0.1667, 0.1667, 0.2676], ["H", 0.3333, 0.5, 0.2676], ["H", 0.5, 0.8333, 0.2676], ["H", 0.6667, 0.6667, 0.2676], ["H", 0.6667, 0.1667, 0.2676], ["H", 0.8333, 0.5, 0.2676], ["H", 0.0, 0.8333, 0.2676], ["H", 1.0, 0.3333, 0.2676], ["O", 0.6772, 0.8139, 0.852], ["O", 0.2659, 0.4943, 0.9162], ["Be", 0.8547, 0.347, 0.9151], ["Al", 0.687, 0.1537, 0.6787], ["O", 0.529, 0.8428, 0.8153], ["Al", 0.155, 0.3096, 0.7022], ["O", 0.3997, 0.2755, 0.9035], ["Al", 0.1177, 0.0728, 0.8356], ["O", 0.1662, 0.9588, 0.8205], ["O", 0.7381, 0.2103, 0.7158], ["Al", 0.4261, 0.2957, 0.8624], ["O", 0.5791, 0.0086, 0.7572], ["Al", 0.9486, 0.1782, 0.799], ["Be", 0.9908, 0.095, 0.7411], ["O", 0.8193, 0.4871, 0.8047], ["O", 0.182, 0.3964, 0.6662], ["O", 0.9662, 0.2963, 0.9212], ["Al", 0.7321, 0.9908, 0.7524], ["O", 0.4219, 0.6276, 0.7521], ["O", 0.0796, 0.685, 0.8057], ["O", 0.1706, 0.8593, 0.7594], ["O", 0.7647, 0.9637, 0.7134], ["O", 0.0797, 0.5201, 0.9598], ["O", 0.0024, 0.687, 0.7141], ["Al", 0.9793, 0.8445, 0.9463], ["Al", 0.9242, 0.8018, 0.8754], ["Al", 0.7835, 0.5627, 0.9316], ["Al", 0.5139, 0.8449, 0.8552], ["Al", 0.849, 0.5608, 0.7339], ["Al", 0.8731, 0.8233, 0.7701], ["O", 0.2343, 0.6758, 0.7144], ["Be", 0.0717, 0.611, 0.9313], ["Be", 0.3757, 0.6932, 0.7287], ["Be", 0.347, 0.0766, 0.7017], ["O", 0.7911, 0.6527, 0.7542], ["Be", 0.193, 0.7734, 0.7831], ["O", 0.3281, 0.771, 0.7795], ["Al", 0.7872, 0.6138, 0.8203], ["Al", 0.9922, 0.5014, 0.7949], ["Be", 0.7036, 0.0787, 0.897], ["N", 0.481, 0.2156, 0.7146], ["N", 0.8649, 0.7839, 0.9139], ["N", 0.2297, 0.7239, 0.9144], ["N", 0.5939, 0.2639, 0.7725], ["O", 0.0808, 0.508, 0.8675], ["Be", 0.5697, 0.5646, 0.8906], ["Be", 0.3411, 0.788, 0.9422], ["O", 0.439, 0.3083, 0.8194], ["O", 0.3858, 0.9091, 0.8638], ["O", 0.0145, 0.5401, 0.6635], ["Al", 0.8103, 0.9995, 0.8542], ["Al", 0.4897, 0.3471, 0.9368], ["O", 0.9935, 0.9995, 0.6603], ["Al", 0.5821, 0.3469, 0.6873], ["Al", 0.9737, 0.6677, 0.6762], ["Al", 0.2358, 0.8554, 0.8865], ["O", 0.0237, 0.1355, 0.7064], ["O", 0.6535, 0.3856, 0.9575], ["O", 0.9439, 0.3319, 0.8136], ["O", 0.3774, 0.6881, 0.9599], ["Al", 0.1321, 0.9924, 0.6774], ["O", 0.3052, 0.6895, 0.6611], ["Al", 0.4026, 0.8422, 0.6833], ["Al", 0.4356, 0.1802, 0.795], ["O", 0.6263, 0.4952, 0.912], ["Al", 0.4024, 0.2929, 0.7418], ["O", 0.0577, 0.3966, 0.7118], ["O", 0.7102, 0.2153, 0.9064], ["O", 0.828, 0.6709, 0.6628], ["O", 0.4903, 0.7896, 0.7066], ["Be", 0.0585, 0.8134, 0.8144], ["Al", 0.9695, 0.1519, 0.9035], ["Al", 0.1553, 0.541, 0.6852], ["O", 0.3813, 0.6646, 0.8634], ["O", 0.1161, 0.8296, 0.6623], ["O", 0.82, 0.3789, 0.8635], ["O", 0.4752, 0.4841, 0.8634], ["O", 0.9586, 0.9633, 0.8595], ["N", 0.3281, 0.1763, 0.958], ["Al", 0.1201, 0.4022, 0.9403], ["O", 0.5008, 0.454, 0.7629], ["Al", 0.4301, 0.5946, 0.9363], ["Al", 0.9513, 0.3422, 0.8524], ["N", 0.9032, 0.161, 0.7582], ["Be", 0.7375, 0.3794, 0.7811], ["Al", 0.1859, 0.8175, 0.7228], ["O", 0.5611, 0.688, 0.9096], ["Al", 0.4777, 0.4639, 0.8019], ["O", 0.0945, 0.1809, 0.8118], ["N", 0.915, 0.5226, 0.9163], ["O", 0.7145, 0.863, 0.6624], ["Al", 0.4771, 0.9271, 0.7904], ["Al", 0.914, 0.3096, 0.7368], ["Al", 0.6777, 0.8194, 0.8109], ["O", 0.0107, 0.9791, 0.7555], ["O", 0.2452, 0.1675, 0.8623], ["O", 0.7352, 0.4863, 0.7035], ["O", 0.2459, 0.9963, 0.907], ["O", 0.8088, 0.0176, 0.8146], ["O", 0.1413, 0.8548, 0.9596], ["O", 0.0631, 0.7593, 0.8727], ["O", 0.1294, 0.5019, 0.7754], ["O", 0.4634, 0.4819, 0.9582], ["Al", 0.7287, 0.8306, 0.9225], ["Al", 0.2399, 0.598, 0.8881], ["O", 0.6564, 0.2801, 0.6613], ["Al", 0.3054, 0.5959, 0.7826], ["O", 0.1202, 0.1542, 0.9148], ["O", 0.0206, 0.009, 0.9621], ["O", 0.6522, 0.0179, 0.8661], ["O", 0.2987, 0.332, 0.7195], ["Al", 0.9375, 0.5628, 0.8754], ["O", 0.8754, 0.4356, 0.7546], ["Be", 0.4578, 0.0552, 0.8475], ["Be", 0.1685, 0.0046, 0.7545], ["O", 0.5295, 0.2059, 0.8613], ["O", 0.6395, 0.6556, 0.7099], ["O", 0.3498, 0.9355, 0.7045], ["O", 0.7933, 0.008, 0.909], ["O", 0.8332, 0.1518, 0.6626], ["O", 0.8223, 0.6278, 0.8586], ["O", 0.2983, 0.1188, 0.6645], ["O", 0.1503, 0.2954, 0.9635], ["Al", 0.298, 0.0076, 0.944], ["O", 0.5581, 0.4701, 0.6648], ["O", 0.4481, 0.0423, 0.8121], ["O", 0.5377, 0.995, 0.6634], ["Be", 0.1603, 0.1624, 0.949], ["O", 0.9344, 0.1862, 0.8667], ["O", 0.3656, 0.5296, 0.8123], ["O", 0.6363, 0.6189, 0.8099], ["Al", 0.6451, 0.8036, 0.6975], ["Al", 0.6017, 0.6376, 0.7508], ["Be", 0.6738, 0.2634, 0.876], ["Be", 0.6923, 0.5888, 0.6855], ["Be", 0.2458, 0.1475, 0.8971], ["O", 0.9064, 0.7833, 0.8063], ["O", 0.4129, 0.9434, 0.9565], ["O", 0.6868, 0.8357, 0.9593], ["O", 0.1779, 0.9921, 0.7138], ["Al", 0.8775, 0.0351, 0.6819], ["N", 0.7047, 0.8249, 0.7687], ["Al", 0.5884, 0.1691, 0.7406], ["O", 0.3064, 0.1446, 0.7659], ["O", 0.8629, 0.6768, 0.9636], ["Be", 0.4072, 0.558, 0.8464]]}, "definitions": "The barrier for holes is the channel's valence edge less the insulator's, and that for electrons is the insulator's conduction edge less the channel's. By our own rule, the glass's valence edge passes over one filled level for every 20 anions, which in oxides usually puts it 0.2 to 0.7 eV under the highest, and with nitrogen can put it further. Its conduction edge passes over up to as many empty levels that are spread over fewer than ten atoms.", "run_times": ["r²SCAN and HSE06 on the channel's crystal (4 atoms): 11 s on 16 vCPUs (Intel Xeon).", "melt, quench and vibrations of the glass with PET-MAD, 6 runs (137 atoms): 1,790 to 4,891 s each on 4 vCPUs (AMD EPYC, Intel Xeon).", "r²SCAN relaxation of the glass in the DFT code, 6 runs (137 atoms): 186 to 353 s each on 16 vCPUs (Intel Xeon).", "levels of the glass in the DFT code, once with HSE06 and twice with dielectric-dependent PBE0, 6 runs (137 atoms): 240 to 416 s each on 16 vCPUs (Intel Xeon).", "melt and quench of the insulator on the channel with PET-MAD, 10 runs (314 atoms): 966 to 2,227 s each on 16 vCPUs (AMD EPYC, Intel Xeon).", "r²SCAN relaxation of the stack in the DFT code, 10 runs (404 atoms): 318 to 654 s each on 16 vCPUs (Intel Xeon)."]}